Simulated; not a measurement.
{"formula": "C12H18N4", "space_group": "P2_1/c", "property": "refractive index and optical absorption", "method": {"name": "r²SCAN+rVV10 by independent particles, moved to HSE06's gap, without excitons, local fields, phonons or spin–orbit coupling", "program": "dft", "known_error": "In our tests on three crystals of molecules or rare-gas atoms the refractive index was 6 to 9% too high, partly because their relaxed cells are denser than the measured ones."}, "notes": ["Local fields, which are strong in a molecule or a molecular ion, would lower the index most along its bonds, and can halve the birefringence.", "The onsets rest on HSE06's gap, which is too narrow in such crystals, and leave out excitons, which lower a real edge and so take back much of that error, or reverse it. In our two tests, that gap lay 0.3 and 0.4 eV above the measured edge of absorption.", "Coordinates of k are in the reciprocal axes of the conventional cell.", "The remaining notes are on the crystal's structure and ground state.", "In a crystal of molecules, the gap in r²SCAN+rVV10 was typically 35 to 45% narrower than by G₀W₀ in our tests."], "caution": "Some of these results are doubtful; see the notes after them.", "structure": {"cell": {"a": 7.626, "b": 7.283, "c": 11.029, "beta": 111.38}, "sites": [["C", "4e", 0.04, 0.0609, 0.0549], ["C", "4e", 0.0431, 0.2158, 0.6994], ["C", "4e", 0.2224, 0.0772, 0.1461], ["C", "4e", 0.2231, 0.2163, 0.2356], ["C", "4e", 0.2689, 0.5875, 0.0416], ["C", "4e", 0.3711, 0.7101, 0.4035], ["H", "4e", -0.0166, 0.109, 0.7402], ["H", "4e", 0.181, 0.5846, 0.1004], ["H", "4e", 0.2246, 0.4762, 0.9694], ["H", "4e", 0.3429, 0.238, 0.8178], ["H", "4e", 0.3388, -0.0061, 0.1465], ["H", "4e", 0.3355, 0.6917, 0.8224], ["H", "4e", 0.3539, 0.571, 0.3643], ["H", "4e", 0.4148, 0.5638, 0.1052], ["H", "4e", 0.5183, 0.7299, 0.4654], ["N", "4e", 0.0666, 0.6896, 0.4096], ["N", "4e", 0.2554, 0.731, 0.4825]], "relaxed_in": "r²SCAN+rVV10", "starting_structure": "a measured one from the Crystallography Open Database"}, "values": {"refractive_index_at_long_wavelengths": 1.75, "electronic_permittivity": 3.05, "refractive_index_at_589_nm": 1.8, "refractive_index_at_589_nm_by_polarisation": {"at 28° from a": 1.72, "along b": 1.78, "at 49° from c": 1.89}, "birefringence_at_long_wavelengths": 0.146, "birefringence_at_589_nm": 0.175, "abbe_number": 18, "onset_of_direct_absorption_at_1_per_μm_eV": 4.12, "onset_above_band_gap_eV": 0.07, "onset_of_direct_absorption_at_10_per_μm_eV": 4.12, "direct_absorption_at_589_nm_per_μm": 0, "efficiency_of_an_ideal_solar_cell_0.5_μm_thick_by_direct_absorption_percent": 0.0}, "ground_state": {"method": "r²SCAN+rVV10", "program": "dft", "energy_above_hull_meV_per_atom": 236, "magnetic_order": "none"}, "notes_on_the_results": {"notes": ["Every transition is moved up by 0.70 eV, which makes the least direct gap 4.12 eV, as in HSE06. The band gap in HSE06 is 4.05 eV, and without phonons nothing is absorbed between the two.", "The transition across r²SCAN+rVV10's least direct gap, at a point near k = (0.46, 0.29, −0.03), is allowed: its Kane energy 2|p|²/m is 1.83 eV, as a mean over polarisations. That is summed over the 2 transitions within about 0.03 eV of the lowest. Another strong transition lies only 0.15 eV higher, and isn't counted.", "Some polarisation reaches 1 per μm at 4.12 eV, but from 4.67 to 5.15 eV none does, and only at 5.21 eV do they all. The first polarisation lies along b and the last along c, 90° apart. In between, the strongest absorption falls back to 0.00 per μm, at 4.68 eV.", "Up to 11 eV, the mean ε₂, smoothed by 0.1 eV, has 5 peaks, of which the lowest in energy and the most prominent are 7.2 at 4.3 eV, 3.3 at 5.9 eV, 2.2 at 7.4 eV and 1.4 at 8.9 eV.", "A weaker band lies below the main absorption, and the onset at 1 per μm may be either's."]}, "run_times": {"this_property": ["HSE06 single point with band energies (68 atoms, 12 k-points, bands at 7 k-points): 37 s on 16 vCPUs (AMD EPYC).", "r²SCAN+rVV10 single point with independent-particle optics (68 atoms, 36 k-points, 18-point k-mesh for the optics, 235 bands, k·p interpolation between the k-points): 34 s on 16 vCPUs (AMD EPYC).", "r²SCAN+rVV10 single point with independent-particle optics (68 atoms, 36 k-points, 1 k-point for the optics, 91 empty bands): 27 s on 16 vCPUs (AMD EPYC).", "Together these used 26 vCPU-minutes."]}}